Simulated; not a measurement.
{"formula": "SrAsH", "space_group": "P2_1/m", "property": "refractive index and optical absorption", "method": {"name": "r²SCAN by independent particles, moved to HSE06's gap, without excitons, local fields, phonons or spin–orbit coupling", "program": "dft", "known_error": "In our tests on 54 crystals with direct gaps over 1.2 eV, it missed the refractive index measured below the gap by 3% on average, while Abbe numbers were about a quarter too high, and absorption near the edge was often only half the measured."}, "notes": ["The onsets share the error of HSE06's gap. In our tests on 150 semiconductors to which it gave 1 to 4 eV, HSE06 missed the measured gap by 0.3 eV on average, and was up to about 1 eV too narrow in ionic ones."], "caution": "Some of these results are doubtful; see the notes after them.", "structure": {"cell": {"a": 4.382, "b": 4.775, "c": 6.473, "beta": 97.34}, "sites": [["Sr", "2e", 0.2409, 0.25, 0.2534], ["As", "2e", 0.2669, 0.25, 0.7606], ["H", "2e", 0.9634, 0.25, 0.6113]], "relaxed_in": "r²SCAN", "starting_structure": "a calculated one from the Alexandria database"}, "values": {"refractive_index_at_long_wavelengths": 2.49, "electronic_permittivity": 6.21, "refractive_index_at_589_nm": 2.9, "refractive_index_at_589_nm_by_polarisation": {"at 39° from a": 2.78, "along b": 2.94, "at 32° from c": 2.97}, "birefringence_at_long_wavelengths": 0.065, "birefringence_at_589_nm": 0.19, "abbe_number": null, "onset_of_direct_absorption_at_1_per_μm_eV": 2.25, "onset_above_band_gap_eV": 1.02, "onset_of_direct_absorption_at_10_per_μm_eV": 2.46, "direct_absorption_at_589_nm_per_μm": 0.27, "efficiency_of_an_ideal_solar_cell_0.5_μm_thick_by_direct_absorption_percent": 11.1}, "ground_state": {"method": "r²SCAN", "program": "dft", "energy_above_hull_meV_per_atom": 0, "magnetic_order": "none"}, "notes_on_the_results": {"notes": ["Every transition is moved up by 0.34 eV, which makes the least direct gap 1.39 eV, as in HSE06. The band gap in HSE06 is 1.24 eV, and without phonons nothing is absorbed between the two.", "The transition across r²SCAN's least direct gap, at Γ, is forbidden or nearly so: its Kane energy 2|p|²/m is under 0.01 eV. The first transition at that point whose mean Kane energy is 1 eV or more lies 1.00 eV higher.", "Direct absorption that is under 1 per μm, but can still matter in a thick piece, begins at the least direct gap of 1.39 eV.", "Some polarisation reaches 1 per μm at 2.24 eV, and at 2.33 eV all of them do, a spread of 0.09 eV. The first polarisation lies at 33° from c and the last at 37° from a, 87° apart.", "Up to 8 eV, the mean ε₂, smoothed by 0.1 eV, has peaks of 6.4 at 3.4 eV and 7.8 at 6.5 eV.", "Light of 589 nm lies above the direct gap, so the index there is the real part of a complex one, which we haven't tested and which can change fast with the wavelength. The mean index rises by 0.4099 from 656 to 486 nm, for an Abbe number of 4.6, which doesn't count, since the crystal absorbs at or near those wavelengths.", "Sunlight (AM1.5G) offers 38.2 mA/cm² above the band gap of 1.24 eV, of which a film 500 nm thick on a mirror, with no reflection at its front, absorbs 13.2 by direct transitions. With only the radiative loss of a perfect absorber with that gap, a film's efficiency would be 11.1%.", "Spin–orbit coupling, which is left out, narrows the band gap by 0.10 eV, and may move the onsets by as much.", "The remaining notes are on the crystal's structure and ground state.", "At its size, the gap in r²SCAN is typically 20 to 40% too narrow, by our tests, and can be under half the real one."]}, "run_times": {"this_property": ["HSE06 single point with band energies (6 atoms, 108 k-points, bands at 1 k-point): 10 s on 16 vCPUs (Intel Xeon).", "r²SCAN single point with independent-particle optics (6 atoms, 120 k-points, 60-point k-mesh for the optics, 62 bands, k·p interpolation between the k-points): 35 s on 4 vCPUs (Intel Xeon).", "r²SCAN single point with independent-particle optics (6 atoms, 120 k-points, 1 k-point for the optics, 20 empty bands): 7 s on 4 vCPUs (Intel Xeon).", "Together these used 5.5 vCPU-minutes."]}}